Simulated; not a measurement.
{"formula": "MgNi2Ge", "space_group": "P6_3/mmc", "property": "relaxed structure and formation energy", "method": {"name": "r²SCAN", "program": "dft", "known_error": "On alloys and other crystals with few anions or none in our tests, it missed measured formation enthalpies by 0.05 eV per atom and volumes by 1.5% on average. Its competing phases and elements may have used any of our builds. Put on one zero, their energies agreed within 0.13 meV per atom in nine of ten, but about one magnetic run in fifty ended in another state."}, "notes": ["A learned potential took the relaxation's first steps, and DFT finished it. No distortion of lower symmetry was looked for, except any that an order of spins or orbitals brings, so the crystal may be unstable against one.", "The hull is built from a list of measured and predicted phases of these elements, in the same method. Most of those were relaxed by a learned potential and then loosely by DFT, which in a few left the potential's cell as it was.", "In our tests the cohesive energies of 22 transition metals missed by 0.4 eV per atom on average, and a compound carries its elements' errors in proportion.", "The states at the Fermi level are averaged over about 0.1 eV.", "The formation energy is relative to hcp Mg, ferromagnetic fcc Ni and diamond Ge."], "values": {"formation_energy_eV_per_atom": -0.301, "energy_above_hull_meV_per_atom": 57, "cohesive_energy_eV_per_atom": 4.02, "band_gap_eV": 0.0, "states_at_fermi_level_per_eV_per_atom": 0.56, "unenhanced_sommerfeld_coefficient_mJ_per_K2_per_mol_of_atoms": 1.33, "density_g_per_cm3": 6.48, "volume_Å3_per_atom": 13.74, "magnetic_order": "none", "dimensions_of_bonding": 3, "is_polar": false, "nearest_neighbours_Å": {"Ni–Ge": 2.37, "Mg–Ni": 2.61}, "neighbours": {"Mg": "8 Ni (2 at 2.61 and 6 at 2.69 Å) and 6 Ge at 3.05 Å", "Ni": "3 Ge at 2.37 Å, 4 Ni (3 at 2.59 and 1 at 2.82 Å) and 4 Mg (1 at 2.61 and 3 at 2.69 Å)", "Ge": "6 Ni at 2.37 Å and 6 Mg at 3.05 Å"}, "shortest_distances_of_other_pairs_Å": {"Mg–Mg": 3.97, "Ge–Ge": 3.97}, "lowest_mixture_of_other_formulas": [{"formula": "Mg6Ni16Ge7", "space_group": "Fm-3m", "share_of_atoms": 0.659, "formation_energy_eV_per_atom": -0.357, "structure_is_from": "the Materials Project"}, {"formula": "MgNiGe", "space_group": "Pnma", "share_of_atoms": 0.204, "formation_energy_eV_per_atom": -0.363, "structure_is_from": "the Materials Project"}, {"formula": "Mg2Ni3Ge", "space_group": "R-3m", "share_of_atoms": 0.136, "formation_energy_eV_per_atom": -0.355, "structure_is_by_analogy": true}], "energy_above_that_mixture_meV_per_atom": 57}, "structure": {"cell": {"a": 3.973, "c": 8.04}, "sites": [["Mg", "2c", "1/3", "2/3", 0.25], ["Ni", "4f", "1/3", "2/3", 0.5748], ["Ge", "2a", 0, 0, 0]], "relaxed_in": "r²SCAN", "before_relaxation": {"source": "a guess, made by putting other elements into another crystal's structure, and relaxing or resizing it with learned potentials", "space_group": "P6_3/mmc", "cell": {"a": 3.979, "c": 7.979}, "sites": [["Mg", "2c", "1/3", "2/3", 0.25], ["Ni", "4f", "1/3", "2/3", 0.5737], ["Ge", "2a", 0, 0, 0]]}}, "notes_on_the_results": {"notes": ["Learned potentials relaxed some other structures of this formula and put them higher, and DFT didn't calculate them. The nearest is in space group Fm-3m, and is estimated to lie about 60 meV per atom higher.", "The relaxed crystal is itself among the listed phases, one built by analogy with a form of SrNi₂Ge.", "No lower state came from starting with parallel spins."]}, "run_times": {"relaxation_and_ground_state": ["The learned potential PET-OMat, first guess at the structure, which DFT may not use (8 atoms): 14 s on 4 vCPUs (AMD EPYC).", "r²SCAN single point, 5 runs (8 atoms): from 7 s (405 k-points, light settings) to 13 s (882 k-points) on 4 vCPUs (AMD EPYC), summing to 48 s.", "r²SCAN relaxation (8 atoms, 405 k-points, 6 steps): 18 s on 4 vCPUs (AMD EPYC).", "r²SCAN relaxation (8 atoms, 882 k-points, 4 steps): 8 s on 16 vCPUs (AMD EPYC).", "r²SCAN single point with band energies (8 atoms, 500 k-points, bands at 185 k-points): 15 s on 4 vCPUs (AMD EPYC).", "Together these used 8.5 vCPU-minutes."]}}